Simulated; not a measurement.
{"material": "amorphous SiO₂/largely crystalline HfO₂ with an oxide layer of 75% Ce and 25% V", "family": "dipole layers between amorphous silica and largely crystalline hafnia", "design": {"dopant": "V", "codopant": "Ce", "share": 75}, "added_cations_1e14_per_cm2": {"Ce": 5.44, "V": 1.81}, "method": "Learned potentials made this structure. NEP89 quenched the two films, and PET-MAD relaxed them, and then, with every mass set to 25 u, melted the middle of the stack at 5000 K, held it at 3200 K for 4.5 ps, cooled it to 1400 K in 9 ps and then to 100 K, and relaxed it. r²SCAN at 500 eV (PAW, Γ point, dipole correction) then relaxed it for up to 12 steps, towards 0.12 eV/Å. Atoms tagged 0 stayed where the potentials put them, and those tagged 2 moved as one body. The undoped stacks' and crystalline oxides' values were calculated beforehand in the DFT code, with the same PAW files. A threshold shift is the vacuum step of a blank, which is the same stack with a layer of HfO₂, less this stack's.", "check_against_measurements": "This method missed its check: for six elements, differences between mean shifts were 0.32 V off, where 0.25 was allowed and predicting no change gives 0.44. That supports a large change's direction, and not its size. The other quantities are unchecked. No measured shift was compared for Ce. No measured shift was compared for V.", "limits": "There is no silicon channel, gate metal or fixed charge, and the layer was put at the interface by hand. The potentials have no explicit long-range electrostatics. PET-MAD's energies favour large dipoles more than r²SCAN's do, so it probably exaggerates differences between layers. The slab's free faces can set its gap. The melt's height is fixed by an assumed volume for each oxide, which the added thickness mostly repeats.", "note": "This is one small glass. Its step scatters from glass to glass by 0.6 to 1.2 V, depending on the layer, so only the mean of many is a prediction. A state's shares are as the DFT code divides it among the atoms, and another division would give other shares.", "zero_of_the_shifts": "The blank only adds HfO₂ to HfO₂, which should shift nothing, yet its vacuum step lies 0.26 ± 0.05 V from that of the stack with no layer, for an unknown cause. So the zero of these shifts is unsure by about that much, and those from the blank were mostly more negative than the measured ones.", "threshold_shift_of_all_cells_V": {"mean": -0.461, "standard_error": 0.061, "cells": 122, "mean_from_the_stack_with_no_layer": -0.198}, "r2SCAN": {"vacuum_step_hafnia_less_silica_eV": -2.209, "slab_gap_eV": 1.505, "highest_filled_state_shares": {"Si": 0.0, "O": 0.93, "Hf": 0.03, "Ce": 0.04, "V": 0.01}, "lowest_empty_state_shares": {"Si": 0.0, "O": 0.05, "Hf": 0.0, "Ce": 0.95, "V": 0.0}, "threshold_shift_V": 0.234, "largest_force_left_eV_per_angstrom": 0.113, "dopants": {"Ce": {"effective_coordination_number": 5.41, "oxygen_bond_angstrom": 2.248, "share_of_its_oxygens_on_Si": 0.31, "share_of_its_oxygens_on_Hf": 0.52}, "V": {"effective_coordination_number": 4.04, "oxygen_bond_angstrom": 1.731, "share_of_its_oxygens_on_Si": 0.0, "share_of_its_oxygens_on_Hf": 0.44}}, "Si_O_Si_bridges": 43, "oxygens_on_one_Si": 11, "O_O_bonds": 0}, "structure_from_the_learned_potentials": {"cell_angstrom": [10.5, 10.5, 30.0], "elements": "Si Si O O O Si O Si Si O O Si O O Si O O O O O O Si O O Si Si Si Si O O O Si O O O O Si O Si O O O O O Si O O O Si O O Si O Si O O Si O O O Si O Si O O O O O Si O Si O O O O Hf O Hf O Hf O O Hf O Hf Hf O O Hf O O O Hf O Hf O Hf O O O Hf O Hf O Hf Hf O Hf O O O O O O O O O O O O Hf O O O O Hf Hf O O Hf O O O Hf Hf Hf O Hf O O Hf O O O O Ce O O V Ce O V Ce O O O O O O O O O O Ce O O Ce Ce O", "tags": "0110110001000111101101101011110110011101111111001001001110100000110001002121111122221222211212122111112211122121112121212212121212222122211122111111111111111111111111111", "positions_angstrom": [[5.265, 9.789, 6.4], [7.582, 5.784, 9.485], [5.965, 8.317, 15.727], [4.364, 3.748, 6.804], [8.615, 5.177, 10.57], [1.24, 4.698, 13.064], [2.082, 4.79, 7.455], [4.171, 7.804, 8.413], [0.012, 1.104, 7.127], [1.291, 6.193, 13.75], [4.382, 6.175, 8.132], [0.307, 8.926, 6.135], [2.952, 1.602, 7.61], [8.08, 9.134, 14.55], [9.744, 8.76, 11.348], [9.72, 1.34, 13.674], [5.26, 4.094, 12.826], [5.263, 8.869, 7.777], [9.651, 2.866, 11.249], [0.394, 9.929, 11.446], [6.665, 4.502, 8.925], [4.095, 8.072, 11.546], [1.808, 2.932, 9.342], [0.81, 10.486, 6.238], [10.275, 7.793, 17.592], [8.231, 9.89, 6.372], [0.124, 7.335, 13.851], [6.983, 7.862, 11.754], [4.061, 6.51, 12.016], [2.239, 1.015, 12.696], [0.596, 0.721, 8.625], [6.344, 2.857, 12.585], [1.889, 3.776, 14.43], [3.448, 6.298, 5.764], [4.139, 8.991, 5.474], [8.143, 9.036, 11.677], [1.986, 10.35, 11.598], [6.521, 2.766, 10.982], [2.056, 1.378, 8.943], [2.883, 9.029, 12.029], [9.617, 8.198, 9.856], [0.396, 8.814, 14.493], [6.815, 6.964, 10.363], [5.618, 1.575, 13.248], [10.008, 4.346, 10.555], [2.777, 4.244, 12.374], [1.498, 8.148, 5.344], [10.365, 4.466, 8.931], [9.359, 2.704, 12.862], [6.758, 9.815, 5.713], [2.825, 8.132, 7.555], [5.741, 3.509, 9.787], [8.307, 6.558, 8.224], [2.994, 7.885, 5.947], [3.988, 8.076, 9.947], [2.585, 0.457, 10.17], [4.161, 4.907, 11.885], [8.932, 0.849, 6.764], [10.242, 3.903, 13.563], [9.318, 9.075, 5.446], [3.603, 5.219, 7.025], [0.397, 2.699, 7.016], [4.455, 2.186, 7.411], [5.073, 0.924, 6.574], [4.516, 4.395, 10.388], [0.641, 4.973, 11.502], [5.297, 2.321, 8.81], [10.45, 8.149, 7.553], [1.056, 3.74, 8.125], [5.551, 8.672, 11.99], [9.045, 8.014, 8.383], [8.076, 9.159, 7.805], [2.026, 5.69, 24.596], [7.636, 3.63, 19.118], [9.022, 5.69, 24.593], [0.492, 2.068, 20.994], [7.19, 8.866, 19.011], [7.146, 2.333, 20.632], [5.127, 5.892, 14.835], [5.801, 4.893, 19.237], [9.015, 2.88, 24.652], [2.021, 0.439, 24.602], [0.273, 1.731, 24.23], [0.277, 0.478, 22.647], [5.617, 10.216, 19.171], [9.028, 9.568, 23.133], [9.027, 0.441, 24.604], [0.272, 3.204, 22.844], [3.774, 6.979, 24.228], [3.2, 5.288, 16.754], [2.334, 6.601, 20.102], [5.523, 8.129, 24.656], [7.218, 7.6, 20.645], [5.519, 0.439, 24.589], [8.951, 10.048, 19.118], [7.282, 0.472, 22.646], [2.025, 4.317, 23.125], [7.561, 6.022, 19.419], [0.052, 5.65, 19.614], [5.628, 3.755, 20.992], [1.965, 5.445, 18.423], [5.325, 1.203, 20.503], [9.019, 4.315, 23.127], [7.26, 5.726, 22.646], [0.384, 7.206, 20.85], [9.649, 10.286, 15.106], [4.036, 0.351, 14.991], [5.517, 4.319, 23.129], [2.026, 2.881, 24.653], [10.469, 1.181, 16.355], [2.024, 8.132, 24.654], [1.93, 8.88, 21.075], [3.653, 4.471, 19.214], [5.589, 9.043, 21.063], [7.278, 8.45, 22.844], [10.48, 0.902, 19.382], [5.519, 5.687, 24.607], [2.274, 1.095, 20.661], [3.762, 0.47, 22.641], [9.01, 7.165, 21.315], [5.524, 9.561, 23.125], [5.516, 2.88, 24.653], [6.07, 5.207, 17.197], [3.775, 8.446, 22.836], [8.855, 9.73, 21.009], [3.769, 1.73, 24.222], [3.804, 7.808, 20.748], [3.771, 3.194, 22.828], [5.33, 6.572, 20.349], [7.273, 6.979, 24.23], [0.277, 8.45, 22.834], [0.278, 5.727, 22.641], [7.266, 3.2, 22.834], [3.75, 2.588, 20.065], [0.277, 6.983, 24.224], [2.025, 9.567, 23.127], [3.778, 5.723, 22.645], [9.084, 4.962, 18.38], [1.879, 3.528, 20.948], [9.421, 6.621, 14.686], [7.269, 1.733, 24.224], [9.029, 8.129, 24.656], [3.903, 9.04, 19.163], [2.581, 2.048, 16.072], [9.71, 9.251, 17.063], [0.284, 3.066, 15.857], [8.664, 3.805, 16.681], [2.411, 9.982, 16.943], [3.479, 0.713, 16.654], [1.902, 10.157, 19.123], [1.215, 7.111, 17.408], [4.726, 4.918, 16.078], [6.856, 2.505, 17.066], [3.321, 1.308, 18.477], [10.194, 7.567, 12.305], [0.57, 4.114, 17.781], [5.034, 3.245, 15.614], [7.477, 0.976, 19.049], [5.346, 0.372, 17.196], [5.389, 2.882, 18.54], [9.077, 6.713, 17.367], [7.153, 6.889, 13.019], [7.74, 0.918, 15.82], [7.407, 6.889, 15.131], [7.803, 3.088, 13.214], [10.409, 8.404, 19.192], [3.469, 2.29, 13.91], [6.207, 10.161, 14.895], [9.074, 2.767, 21.12]]}, "structure_after_r2SCAN": {"cell_angstrom": [10.5, 10.5, 30.0], "elements": "Si Si O O O Si O Si Si O O Si O O Si O O O O O O Si O O Si Si Si Si O O O Si O O O O Si O Si O O O O O Si O O O Si O O Si O Si O O Si O O O Si O Si O O O O O Si O Si O O O O Hf O Hf O Hf O O Hf O Hf Hf O O Hf O O O Hf O Hf O Hf O O O Hf O Hf O Hf Hf O Hf O O O O O O O O O O O O Hf O O O O Hf Hf O O Hf O O O Hf Hf Hf O Hf O O Hf O O O O Ce O O V Ce O V Ce O O O O O O O O O O Ce O O Ce Ce O", "tags": "0110110001000111101101101011110110011101111111001001001110100000110001002121111122221222211212122111112211122121112121212212121212222122211122111111111111111111111111111", "positions_angstrom": [[5.265, 9.789, 6.4], [7.564, 5.8, 9.475], [5.877, 8.37, 15.684], [4.364, 3.748, 6.804], [8.6, 5.218, 10.569], [1.196, 4.773, 13.054], [2.082, 4.79, 7.455], [4.171, 7.804, 8.413], [0.012, 1.104, 7.127], [1.265, 6.271, 13.734], [4.382, 6.175, 8.132], [0.307, 8.926, 6.135], [2.952, 1.602, 7.61], [8.007, 9.204, 14.54], [9.709, 8.792, 11.33], [9.661, 1.434, 13.689], [5.208, 4.106, 12.819], [5.263, 8.869, 7.777], [9.627, 2.914, 11.25], [0.362, 9.96, 11.432], [6.665, 4.502, 8.925], [4.056, 8.098, 11.529], [1.807, 2.931, 9.344], [0.81, 10.486, 6.238], [10.156, 7.854, 17.569], [8.231, 9.89, 6.372], [0.09, 7.408, 13.857], [6.95, 7.907, 11.708], [4.044, 6.538, 12.006], [2.183, 1.044, 12.698], [0.596, 0.721, 8.625], [6.306, 2.886, 12.582], [1.801, 3.824, 14.404], [3.448, 6.298, 5.764], [4.139, 8.991, 5.474], [8.103, 9.084, 11.618], [1.952, 10.372, 11.595], [6.495, 2.781, 10.987], [2.056, 1.378, 8.943], [2.844, 9.049, 12.032], [9.616, 8.179, 9.859], [0.34, 8.905, 14.479], [6.776, 6.981, 10.336], [5.595, 1.605, 13.26], [9.989, 4.385, 10.542], [2.746, 4.3, 12.38], [1.498, 8.148, 5.344], [10.365, 4.466, 8.931], [9.311, 2.788, 12.852], [6.758, 9.815, 5.713], [2.825, 8.132, 7.555], [5.728, 3.518, 9.778], [8.307, 6.558, 8.224], [2.994, 7.885, 5.947], [3.941, 8.094, 9.937], [2.584, 0.472, 10.184], [4.13, 4.939, 11.863], [8.932, 0.849, 6.764], [10.166, 4.007, 13.548], [9.318, 9.075, 5.446], [3.603, 5.219, 7.025], [0.397, 2.699, 7.016], [4.455, 2.186, 7.411], [5.073, 0.924, 6.574], [4.494, 4.4, 10.379], [0.623, 5.02, 11.485], [5.297, 2.321, 8.81], [10.45, 8.149, 7.553], [1.056, 3.74, 8.125], [5.515, 8.711, 11.945], [9.045, 8.014, 8.383], [8.076, 9.159, 7.805], [1.898, 5.704, 24.581], [7.525, 3.708, 19.115], [8.894, 5.704, 24.578], [0.364, 2.095, 20.98], [7.057, 8.925, 18.986], [7.01, 2.401, 20.601], [5.061, 5.921, 14.807], [5.677, 4.957, 19.238], [8.887, 2.894, 24.637], [1.893, 0.453, 24.587], [0.145, 1.745, 24.215], [0.149, 0.492, 22.632], [5.494, 10.284, 19.161], [8.9, 9.583, 23.118], [8.899, 0.455, 24.589], [0.144, 3.218, 22.829], [3.646, 6.993, 24.214], [3.099, 5.373, 16.721], [2.221, 6.688, 20.036], [5.396, 8.143, 24.641], [7.099, 7.657, 20.629], [5.391, 0.453, 24.574], [8.817, 10.089, 19.097], [7.154, 0.486, 22.631], [1.897, 4.331, 23.11], [7.436, 6.093, 19.399], [-0.063, 5.693, 19.607], [5.497, 3.817, 20.989], [1.862, 5.515, 18.38], [5.203, 1.248, 20.514], [8.891, 4.329, 23.112], [7.132, 5.74, 22.631], [0.248, 7.252, 20.834], [9.581, 10.359, 15.095], [3.971, 0.44, 14.976], [5.389, 4.333, 23.114], [1.898, 2.896, 24.638], [10.413, 1.236, 16.338], [1.896, 8.146, 24.64], [1.804, 8.928, 21.058], [3.53, 4.507, 19.191], [5.467, 9.097, 21.049], [7.15, 8.464, 22.829], [10.353, 0.93, 19.365], [5.391, 5.701, 24.592], [2.141, 1.125, 20.635], [3.634, 0.484, 22.626], [8.882, 7.204, 21.321], [5.397, 9.575, 23.11], [5.388, 2.894, 24.638], [5.947, 5.256, 17.199], [3.647, 8.46, 22.821], [8.727, 9.75, 20.985], [3.641, 1.744, 24.207], [3.68, 7.871, 20.728], [3.643, 3.208, 22.813], [5.204, 6.627, 20.356], [7.145, 6.993, 24.216], [0.149, 8.464, 22.819], [0.15, 5.741, 22.626], [7.138, 3.214, 22.819], [3.629, 2.635, 20.061], [0.149, 6.997, 24.209], [1.898, 9.582, 23.112], [3.65, 5.737, 22.63], [8.968, 5.031, 18.369], [1.748, 3.564, 20.944], [9.417, 6.706, 14.734], [7.142, 1.747, 24.21], [8.901, 8.143, 24.641], [3.783, 9.106, 19.145], [2.479, 2.123, 16.072], [9.592, 9.313, 17.052], [0.165, 3.144, 15.823], [8.556, 3.876, 16.674], [2.308, 10.044, 16.891], [3.376, 0.789, 16.631], [1.78, 10.195, 19.078], [1.097, 7.188, 17.385], [4.632, 4.977, 16.06], [6.764, 2.553, 17.062], [3.224, 1.351, 18.47], [10.131, 7.618, 12.321], [0.46, 4.198, 17.738], [4.938, 3.29, 15.628], [7.357, 1.034, 19.036], [5.239, 0.437, 17.186], [5.3, 2.921, 18.59], [8.956, 6.779, 17.365], [7.138, 6.97, 12.995], [7.663, 0.984, 15.844], [7.361, 6.964, 15.112], [7.754, 3.164, 13.216], [10.275, 8.447, 19.176], [3.405, 2.36, 13.882], [6.114, 10.225, 14.863], [8.946, 2.806, 21.106]]}, "run_times": ["melt and quench of 2 cells with the learned potential PET-MAD, 64 runs (169 atoms): 2,076 to 7,426 s each on 4 vCPUs (AMD EPYC, Intel Xeon).", "r²SCAN relaxation, 126 runs (169 atoms): 527 to 4,284 s each on 16 vCPUs (AMD EPYC, Intel Xeon).", "HSE06 single point, 4 runs (169 atoms): 1,064 to 1,341 s each on 16 vCPUs (AMD EPYC, Intel Xeon).", "r²SCAN relaxation, with no result as it passed its time limit: 21,604 s on 16 vCPUs (Intel Xeon)."]}